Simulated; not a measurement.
{"formula": "C10H24Cl3CuN", "space_group": "P-1", "property": "electric field gradients and quadrupole couplings", "method": {"name": "r²SCAN+rVV10", "program": "dft", "known_error": "In our tests on 74 crystals, none a known magnet or with a U, 83 quadrupole couplings lay typically 10% from the measured ones, but small ones can be far off, and in four salts with nearly degenerate d orbitals Fe's Mössbauer splittings were mostly 1.6 to 3 times too large."}, "notes": ["The gradients are for atoms at rest. Vzz is the tensor's principal value of largest size. A coupling is the size of eQVzz/h, for the isotope's tabulated quadrupole moment Q (Stone, IAEA, INDC(NDS)-0833, 2021). A site's number counts its element's sites in the structure's order.", "The gradients are those of the magnetic state, whose order, uneven filling of the orbitals or slight distortion can give a site a gradient or an asymmetry that the structure's symmetry forbids. Where it makes a site's atoms differ, the largest is given. An NQR line leaves out the hyperfine field of that order, which would split it.", "Our tests had no ²H, and no ¹⁴N in a molecule. Where water or a CH₃, NH₃ or NH₄ group turns, a measured coupling is an average, and can be far smaller.", "The remaining notes are on the crystal's structure and ground state.", "r²SCAN binds monovalent Cu in halides too weakly against divalent Cu and the metal, by 0.3 to 0.5 eV for each Cu atom in our tests against measurement. So it makes the real CuCl, CuBr and CuI unstable, and halides with less Cu too stable.", "Without a U, the gap in r²SCAN+rVV10 of a compound with moments on an open d shell can be several times too narrow.", "r²SCAN+rVV10 can choose the wrong magnetic order, or give one to a crystal that really has none."], "caution": "Some of these results are doubtful; see the notes after them.", "values": {"sites": {"N": {"Vzz_1e21_V_per_m2": -1.7, "asymmetry": 0.33, "isotope": "14N", "quadrupole_coupling_size_MHz": 0.838, "highest_NQR_line_MHz": 0.698}, "H1": {"Vzz_1e21_V_per_m2": 2.7, "asymmetry": 0.03, "isotope": "2H", "quadrupole_coupling_size_MHz": 0.187, "highest_NQR_line_MHz": 0.141}, "H2": {"Vzz_1e21_V_per_m2": 2.6, "asymmetry": 0.07, "isotope": "2H", "quadrupole_coupling_size_MHz": 0.18, "highest_NQR_line_MHz": 0.138}, "H3": {"Vzz_1e21_V_per_m2": 2.76, "asymmetry": 0.05, "isotope": "2H", "quadrupole_coupling_size_MHz": 0.191, "highest_NQR_line_MHz": 0.145}, "H4": {"Vzz_1e21_V_per_m2": 2.81, "asymmetry": 0.04, "isotope": "2H", "quadrupole_coupling_size_MHz": 0.194, "highest_NQR_line_MHz": 0.147}, "H5": {"Vzz_1e21_V_per_m2": 2.75, "asymmetry": 0.04, "isotope": "2H", "quadrupole_coupling_size_MHz": 0.19, "highest_NQR_line_MHz": 0.145}, "H6": {"Vzz_1e21_V_per_m2": 2.77, "asymmetry": 0.03, "isotope": "2H", "quadrupole_coupling_size_MHz": 0.192, "highest_NQR_line_MHz": 0.145}, "H7": {"Vzz_1e21_V_per_m2": 2.64, "asymmetry": 0.07, "isotope": "2H", "quadrupole_coupling_size_MHz": 0.182, "highest_NQR_line_MHz": 0.14}, "H8": {"Vzz_1e21_V_per_m2": 2.84, "asymmetry": 0.03, "isotope": "2H", "quadrupole_coupling_size_MHz": 0.197, "highest_NQR_line_MHz": 0.149}, "H9": {"Vzz_1e21_V_per_m2": 2.68, "asymmetry": 0.0, "isotope": "2H", "quadrupole_coupling_size_MHz": 0.185, "highest_NQR_line_MHz": 0.139}, "H10": {"Vzz_1e21_V_per_m2": 2.69, "asymmetry": 0.04, "isotope": "2H", "quadrupole_coupling_size_MHz": 0.186, "highest_NQR_line_MHz": 0.141}, "H11": {"Vzz_1e21_V_per_m2": 2.68, "asymmetry": 0.05, "isotope": "2H", "quadrupole_coupling_size_MHz": 0.185, "highest_NQR_line_MHz": 0.141}, "H12": {"Vzz_1e21_V_per_m2": 2.84, "asymmetry": 0.03, "isotope": "2H", "quadrupole_coupling_size_MHz": 0.196, "highest_NQR_line_MHz": 0.149}, "H13": {"Vzz_1e21_V_per_m2": 2.68, "asymmetry": 0.04, "isotope": "2H", "quadrupole_coupling_size_MHz": 0.185, "highest_NQR_line_MHz": 0.141}, "H14": {"Vzz_1e21_V_per_m2": 2.7, "asymmetry": 0.07, "isotope": "2H", "quadrupole_coupling_size_MHz": 0.186, "highest_NQR_line_MHz": 0.143}, "H15": {"Vzz_1e21_V_per_m2": 2.79, "asymmetry": 0.04, "isotope": "2H", "quadrupole_coupling_size_MHz": 0.193, "highest_NQR_line_MHz": 0.146}, "H16": {"Vzz_1e21_V_per_m2": 2.74, "asymmetry": 0.03, "isotope": "2H", "quadrupole_coupling_size_MHz": 0.19, "highest_NQR_line_MHz": 0.144}, "H17": {"Vzz_1e21_V_per_m2": 2.73, "asymmetry": 0.03, "isotope": "2H", "quadrupole_coupling_size_MHz": 0.189, "highest_NQR_line_MHz": 0.143}, "H18": {"Vzz_1e21_V_per_m2": 2.79, "asymmetry": 0.04, "isotope": "2H", "quadrupole_coupling_size_MHz": 0.193, "highest_NQR_line_MHz": 0.146}, "H19": {"Vzz_1e21_V_per_m2": 2.84, "asymmetry": 0.03, "isotope": "2H", "quadrupole_coupling_size_MHz": 0.196, "highest_NQR_line_MHz": 0.149}, "H20": {"Vzz_1e21_V_per_m2": 2.65, "asymmetry": 0.09, "isotope": "2H", "quadrupole_coupling_size_MHz": 0.183, "highest_NQR_line_MHz": 0.141}, "H21": {"Vzz_1e21_V_per_m2": 2.82, "asymmetry": 0.03, "isotope": "2H", "quadrupole_coupling_size_MHz": 0.195, "highest_NQR_line_MHz": 0.148}, "H22": {"Vzz_1e21_V_per_m2": 2.69, "asymmetry": 0.04, "isotope": "2H", "quadrupole_coupling_size_MHz": 0.186, "highest_NQR_line_MHz": 0.141}, "H23": {"Vzz_1e21_V_per_m2": 2.75, "asymmetry": 0.04, "isotope": "2H", "quadrupole_coupling_size_MHz": 0.19, "highest_NQR_line_MHz": 0.144}, "H24": {"Vzz_1e21_V_per_m2": 2.74, "asymmetry": 0.03, "isotope": "2H", "quadrupole_coupling_size_MHz": 0.189, "highest_NQR_line_MHz": 0.143}, "Cu": {"Vzz_1e21_V_per_m2": -7.88, "asymmetry": 0.09, "Vzz_axis": "at 79° to its shortest bond (to Cl)", "isotope": "63Cu", "quadrupole_coupling_size_MHz": 41.9, "highest_NQR_line_MHz": 21.0}, "C1": {"Vzz_1e21_V_per_m2": 0.91, "asymmetry": 0.39}, "C2": {"Vzz_1e21_V_per_m2": 4.1, "asymmetry": 0.21}, "C3": {"Vzz_1e21_V_per_m2": 0.95, "asymmetry": 0.23}, "C4": {"Vzz_1e21_V_per_m2": 4.15, "asymmetry": 0.25}, "C5": {"Vzz_1e21_V_per_m2": 0.89, "asymmetry": 0.61}, "C6": {"Vzz_1e21_V_per_m2": 3.8, "asymmetry": 0.13}, "C7": {"Vzz_1e21_V_per_m2": 0.9, "asymmetry": 0.1}, "C8": {"Vzz_1e21_V_per_m2": 0.93, "asymmetry": 0.47}, "C9": {"Vzz_1e21_V_per_m2": 0.56, "asymmetry": 0.27}, "C10": {"Vzz_1e21_V_per_m2": 0.64, "asymmetry": 0.99}, "Cl1": {"Vzz_1e21_V_per_m2": 15.7, "asymmetry": 0.23, "isotope": "35Cl", "quadrupole_coupling_size_MHz": 31.0, "highest_NQR_line_MHz": 15.7}, "Cl2": {"Vzz_1e21_V_per_m2": -10.3, "asymmetry": 0.43, "isotope": "35Cl", "quadrupole_coupling_size_MHz": 20.4, "highest_NQR_line_MHz": 10.5}, "Cl3": {"Vzz_1e21_V_per_m2": 13.7, "asymmetry": 0.16, "isotope": "35Cl", "quadrupole_coupling_size_MHz": 27.0, "highest_NQR_line_MHz": 13.6}}}, "structure": {"cell": {"a": 7.774, "b": 9.926, "c": 10.461, "alpha": 72.33, "beta": 69.12, "gamma": 74.36}, "sites": [["N", "2i", 0.2002, 0.3069, 0.2255], ["H", "2i", -0.0601, 0.164, 0.4697], ["H", "2i", -0.0228, 0.3062, 0.1595], ["H", "2i", 0.075, 0.4659, 0.7613], ["H", "2i", 0.2092, 0.8299, 0.6264], ["H", "2i", 0.13, 0.5663, 0.5845], ["H", "2i", 0.0168, 0.0686, 0.3332], ["H", "2i", 0.1326, 0.32, 0.434], ["H", "2i", 0.2678, 0.5553, 0.6908], ["H", "2i", 0.2127, 0.4115, 0.1703], ["H", "2i", 0.1791, 0.2931, 0.9695], ["H", "2i", 0.3385, 0.4954, 0.2885], ["H", "2i", 0.2498, 0.0555, 0.4262], ["H", "2i", 0.3652, 0.3799, 0.9377], ["H", "2i", 0.2861, 0.1074, 0.1689], ["H", "2i", 0.3471, 0.1224, 0.5168], ["H", "2i", 0.3204, 0.2486, 0.7159], ["H", "2i", 0.4064, 0.8437, 0.109], ["H", "2i", 0.4332, 0.3701, 0.4186], ["H", "2i", 0.4452, 0.8421, 0.3345], ["H", "2i", 0.4685, 0.202, 0.1302], ["H", "2i", 0.5084, 0.3348, 0.6861], ["H", "2i", 0.5277, 0.3538, 0.2415], ["H", "2i", 0.4794, 0.095, 0.3469], ["H", "2i", 0.5926, 0.9298, 0.0785], ["Cu", "2i", 0.0784, 0.835, 0.0895], ["C", "2i", -0.0644, 0.1673, 0.3656], ["C", "2i", -0.0069, 0.3027, 0.26], ["C", "2i", 0.1252, 0.5628, 0.6911], ["C", "2i", 0.2606, 0.2852, 0.3558], ["C", "2i", 0.3214, 0.2752, 0.9762], ["C", "2i", 0.3265, 0.2131, 0.127], ["C", "2i", 0.3388, 0.1296, 0.4128], ["C", "2i", 0.3986, 0.3827, 0.3226], ["C", "2i", 0.4586, 0.2325, 0.7289], ["C", "2i", 0.5479, 0.8255, 0.1174], ["Cl", "2i", 0.064, 0.7465, 0.3119], ["Cl", "2i", 0.1482, 0.9674, 0.8638], ["Cl", "2i", 0.2326, 0.6316, 0.0208]], "relaxed_in": "r²SCAN+rVV10", "starting_structure": "a measured one from the Crystallography Open Database"}, "ground_state": {"method": "r²SCAN+rVV10", "program": "dft", "energy_above_hull_meV_per_atom": 57, "magnetic_order": "ferromagnetic", "kind_of_order_is_decided_in_this_method": false}, "notes_on_the_results": {"notes": ["By Löwdin's projections, Cu's d orbitals hold 9.44 electrons, and dxy + dx²−y² − (dxz + dyz)/2 − dz² is −0.48, with z along the axis of Vzz. These counts move charge from anions to cations, so they compare only between sites with like neighbours, and to about 0.03 electron. A positive imbalance makes Vzz more positive, but uneven p orbitals, which aren't counted, often outweigh it.", "Where the asymmetry is near 1, Vzz's sign and axis say little.", "The remaining notes are on the crystal's structure and ground state.", "The crystal's relaxation moved far from the starting structure.", "Its volume ends 10% smaller and its cell's a ends 9% shorter than in the measured structure from which it began. The calculation leaves out thermal and zero-point expansion.", "The magnetic order is undecided, since the lowest states are too close to rank with confidence."]}, "run_times": {"this_property": ["r²SCAN+rVV10 single point with electric field gradients (78 atoms, 72 k-points, spin-polarised): 92 s on 16 vCPUs (AMD EPYC).", "r²SCAN+rVV10 single point (78 atoms, 72 k-points, spin-polarised): 2.9 min on 16 vCPUs (Intel Xeon).", "Together these used 71 vCPU-minutes."]}}